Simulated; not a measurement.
{"formula": "LaYMn2Si2", "space_group": "P4mm", "property": "magnetic ground state among collinear orders", "method": {"name": "r²SCAN", "program": "dft", "known_error": "On metals of V to Ni other than oxides and halides in our tests, it told rightly whether a magnet has a net moment or is an antiferromagnet in 82 of 96, made strong magnets' net moments 14% too large on average, and gave moments to 13 of 22 that have no magnetic order. Its competing phases and elements may have used any of our builds. Put on one zero, their energies agreed within 0.13 meV per atom in nine of ten, but about one magnetic run in fifty ended in another state."}, "notes": ["The moments are spins alone, and a site's is that within a sphere whose radius is about 0.4 of its atom's shortest bond.", "Plain r²SCAN's moments in the antiferromagnetic metals that we tested were about right where the measured ones are large, but 1 to 2 μB too high where those are about 2 μB or less. Plain r²SCAN also gives moments, small or large, to many metals that have no magnetic order.", "r²SCAN's large moments on Mn made several metals' volumes over 5% too large in our tests."], "caution": "Some of these results are doubtful; see the notes after them.", "values": {"magnetic_order": "antiferromagnetic", "kind_of_order_is_decided_in_this_method": true, "net_moment_μB_per_formula_unit": 0.0, "site_moments_μB": {"Mn": [3.6, -3.6]}, "list_of_orders": [{"order": "the ground state's order (spins opposed in all of the Mn–Mn pairs at 2.91 Å and all at 7.38 Å)", "energy_meV_per_magnetic_atom": -208}, {"order": "spins opposed in all of the Mn–Mn pairs at 2.91 Å and none at 7.38 Å", "energy_meV_per_magnetic_atom": -187}, {"order": "spins opposed in half of the Mn–Mn pairs at 2.91 Å and none at 7.38 Å", "energy_meV_per_magnetic_atom": -84}, {"order": "spins opposed in half of the Mn–Mn pairs at 2.91 Å and all at 7.38 Å", "energy_meV_per_magnetic_atom": -28}, {"order": "parallel spins", "energy_meV_per_magnetic_atom": 0}]}, "structure": {"cell": {"a": 4.111, "c": 7.377}, "sites": [["La", "1a", 0, 0, 0], ["Y", "1b", 0.5, 0.5, 0.3281], ["Mn", "2c", 0.5, 0, 0.654], ["Si", "1a", 0, 0, 0.4464], ["Si", "1b", 0.5, 0.5, 0.8578]], "relaxed_in": "r²SCAN", "starting_structure": "a calculated one from the Alexandria database"}, "ground_state": {"method": "r²SCAN", "program": "dft", "energy_above_hull_meV_per_atom": 18}, "notes_on_the_results": {"notes": ["By their coarse meshes of k-points, the list's energies can be several meV off.", "Spins are opposed in all of the Mn–Mn pairs at 2.91 Å and in none at 4.11 Å.", "This is the lowest state found from 21 collinear starts. The list's distances and energies, per Mn, are from rougher runs with fewer k-points, on one structure close to the final one. With the two compared states relaxed and with the full k-points, this state lies 186 meV per Mn below parallel spins. The list leaves out further states, from +27 up."]}}